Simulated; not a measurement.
{"formula": "Ca2MnIr3Si4", "space_group": "P-4m2", "property": "magnetocrystalline anisotropy and orbital moments", "method": {"name": "r²SCAN with spin–orbit coupling, in the projected form, by second variation, summed by tetrahedra", "program": "dft", "known_error": "On 20 ferromagnetic metals in our tests, given their measured structures and orders, it had the measured easy direction for 16 and the anisotropy constant within a factor of two for 10, but another order can reverse its sign. r²SCAN has no unique form for spins that can tilt. On 60 random magnets with small cells, in the DFT code but with smearing, older PAW data and coarser k-meshes, the spin–orbit part in its multicollinear form, which we trust less, differed from the projected form's by a median of 21%, and had the other sign for 6. In the projected form, second variation came within 10% of self-consistent runs for 56 of the 58 of those that had both."}, "notes": ["With so heavy an element, second variation can be a third off a self-consistent result.", "The anisotropy is for 0 K, and includes the dipolar energy. We haven't tested the orbital moments against measurements.", "An element's sites are numbered as they come in the structure.", "The remaining notes are on the crystal's structure and ground state.", "r²SCAN can give a metal moments that are too large, or that the real one lacks, and can choose the wrong order."], "values": {"anisotropy_constant_MJ_per_m3": 0.46, "anisotropy_energy_meV_per_magnetic_atom": 0.48, "easy_axis": "c", "direction_is_clear_of_the_k_point_error": true, "orbital_moments_μB": {"spins along c": {"Ca": -0.003, "Mn": 0.042, "Ir1": 0.052}, "spins along a": {"Ca": 0.0, "Mn": 0.042, "Ir1": -0.002}}}, "structure": {"cell": {"a": 4.045, "c": 10.261}, "sites": [["Ca", "2g", 0, 0.5, 0.2507], ["Mn", "1a", 0, 0, 0], ["Ir", "1b", 0.5, 0.5, 0], ["Ir", "2g", 0, 0.5, 0.6264], ["Si", "1c", 0.5, 0.5, 0.5], ["Si", "1d", 0, 0, 0.5], ["Si", "2g", 0, 0.5, 0.8664]], "relaxed_in": "r²SCAN", "starting_structure": "a calculated one from the Alexandria database"}, "ground_state": {"method": "r²SCAN", "program": "dft", "energy_above_hull_meV_per_atom": 76, "magnetic_order": "antiferromagnetic"}, "notes_on_the_results": {"notes": ["In the calculated order, spins are parallel out to 9.04 Å, and opposed in all of the Mn–Mn pairs at 10.26 Å and in all at 11.03 Å. The real crystal's pattern can be another.", "Spin–orbit coupling is added to the collinear state by second variation. In r²SCAN the spin moments within atomic spheres are Mn ±3.11, Ir1 ±0.07, Si3 ±0.10 μB.", "The easy axis is c. Spins at right angles to it, along a, cost 0.48 meV per magnetic atom more, so K = 0.46 MJ/m³, to within about 0.12 from the k-points and how they are summed.", "In meV per magnetic atom, the energy along a less that along c is made of +0.58 from spin–orbit coupling in second variation with smearing, −0.05 from removing the smearing and −0.04 from the dipolar fields between the atoms (without a sample's shape). Half the change in each element's spin–orbit energy is Ca +0.01, Mn +0.94, Ir −0.62, Si +0.01. That splits what two elements cause together equally between them, and would add up to the first part if second order were exact. Here the shares add up to +0.34, which is far from it, so they are at best a rough guide to which element causes the anisotropy.", "Orbital moments are means over a site's atoms, projected on orthogonalised (Löwdin) atomic orbitals, in second variation, and positive where parallel to the atom's spin.", "The dipolar part is summed over the spin density of the run without spin–orbit coupling. It leaves out each atom's field on itself, taking an atom to be all the points that lie nearest to it.", "In its projected form, r²SCAN sees the spin density only along the direction that is being tested, so a tilt of the spins away from that direction has no exchange field.", "The finest k-mesh has 1,296 points. The directions' energies are summed on it by tetrahedra, which have no smearing but converge more slowly with the k-mesh. The density, the spin and orbital moments and the elements' shares have a Gaussian smearing of 0.1 eV. The PAW data and the cutoff, of 627 eV, are the defaults of the DFT code."]}, "run_times": {"this_property": ["r²SCAN single point (20 atoms, 162 k-points, spin-polarised): 26 s on 8 vCPUs (Intel Xeon).", "NumPy and SciPy, dipolar sum over the spin density: 6 s on 8 vCPUs (Intel Xeon).", "r²SCAN single point with force-theorem magnetic anisotropy, continued from the converged state, 2 runs (20 atoms, 162 k-points, spin-polarised): 2.1 min and 8.3 min (1,296-point k-mesh for the non-self-consistent bands) on 8 vCPUs (Intel Xeon).", "Together these used 88 vCPU-minutes."]}}